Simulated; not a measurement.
{"formula": "YPd3Zn2", "space_group": "P6_3/mmc", "property": "orbital make-up of the electronic states", "method": {"name": "r²SCAN, with Löwdin's projections of the states", "program": "our DFT code", "known_error": "In our tests on 61 crystals, our DFT code and VASP agreed within 0.05 eV on a centre and 1 point on a share nine times in ten, but another choice of orbitals often changes a share by 10 to 60% of itself, and typically moves a centre by 0.1 eV, or by 0.3 for an early metal's d and 0.7 for a metal's p."}, "notes": ["Our DFT code projects the states on free atoms' orbitals, made orthogonal by Löwdin's method, and our own script averages over energy, so counts and shares are approximate.", "A shell's centre is the mean energy of the middle 80% of its filled states, over all its element's atoms, and its marks are the means around their 10% and 90% points. Its count includes its share of the bonds, so a formally empty shell has one too.", "In our tests against measurement (in arXiv:1505.05245 and arXiv:2007.11150), r²SCAN put the d states of Zn and Cd 1.6 to 3.2 eV too high.", "Energies are from the Fermi level, and states are counted down to −12 eV, or −17 for Y 4d and Zn 3d. A shell may have gaps between its marks, so its centre is a mean and needn't be a level. Weight in a distant band can pull a mark far out, and the centre too.", "Densities of states are of both spins, and are converged to about 5%, except beside narrow peaks and in dips. Those at the Fermi level are averaged over about 0.1 eV, so beside a steep edge they take in its tail.", "The d shell of Y is wide enough to take in part of the neighbours' states, so its weight in the filled states and at the Fermi level can be too high."], "caution": "Some of these results are doubtful; see the notes after them.", "values": {"filled_shells": {"Y 4d": {"electrons_per_atom": 2.0, "centre_eV": -2.75, "lower_mark_eV": -5.5, "upper_mark_eV": -0.4}, "Pd 4d": {"electrons_per_atom": 9.5, "centre_eV": -3.28, "lower_mark_eV": -4.9, "upper_mark_eV": -2.1}, "Zn 3d": {"electrons_per_atom": 10.0, "centre_eV": -7.36, "lower_mark_eV": -7.6, "upper_mark_eV": -6.7}}, "states_at_the_fermi_level_per_eV_per_atom": 0.45, "mean_states_per_eV_per_atom_in_ranges_from_the_fermi_level": {"−1.5 to 0 eV": 0.33, "−0.3 to 0 eV": 0.36, "0 to 0.3 eV": 0.46, "0 to 1.5 eV": 0.45}, "shares_at_the_fermi_level_percent": {"Y 4d": 24, "Pd 4d": 19, "Zn 3d": 1, "the rest": 56}, "states_at_the_fermi_level_per_eV_per_atom_of_its_element": {"Y 4d": 0.65, "Pd 4d": 0.17, "Zn 3d": 0.009}}, "structure": {"cell": {"a": 4.346, "c": 12.38}, "sites": [["Y", "2b", 0, 0, 0.25], ["Pd", "2a", 0, 0, 0], ["Pd", "4f", "1/3", "2/3", 0.1285], ["Zn", "4f", "1/3", "2/3", 0.5784]], "relaxed_in": "r²SCAN", "starting_structure": "a calculated one from the Alexandria database"}, "ground_state": {"method": "r²SCAN", "program": "our DFT code", "energy_above_hull_meV_per_atom": 14, "magnetic_order": "none"}, "notes_on_the_results": {"notes": ["Within 1.5 eV of the Fermi level the density of states, per eV and atom and averaged over about 0.1 eV, is highest (0.58) at +1.25 eV. Within 1.5 eV of the Fermi level it is lowest (0.23) at −1.10 eV.", "The rest of the states lies in shells that aren't named, such as most elements' outer s, or in no orbital, as between the atoms. At the Fermi level it is so large that the named shells are a poor description. Most metals' empty p shells aren't projected on, so their neighbours' counts and shares take in part of that weight."]}, "run_times": {"this_property": ["Our DFT code, r²SCAN single point with density of states (12 atoms, 300 k-points, 1,944-point k-mesh for the density of states): 19 s on 16 vCPUs (AMD EPYC)."]}}